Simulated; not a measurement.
{"formula": "RbTbSe2", "space_group": "R-3m", "property": "the band gap in LAK, TASK, mTASK or HLE17, semilocal stand-ins for a hybrid", "method": {"name": "a meta-GGA made for gaps, starting from the crystal as relaxed in r²SCAN+rVV10", "program": "VASP 6.6.1", "settings": {"functional": "mTASK"}, "run_in": "mTASK", "in_general": "Each meta-GGA is self-consistent on the ground state's structure and magnetic order, without spin–orbit coupling. In our tests against measured gaps, mean errors for s–p semiconductors and wide-gap insulators were: TASK +0.1 and −0.5 eV, mTASK +0.4 and +0.5, LAK −0.2 and −2.4, HLE17 −0.3 and −1.7, and r²SCAN −0.6 and −2.5. All were low for oxides with empty d shells, and TASK averaged −0.7 in oxides and fluorides. VASP gives the levels, and our own scripts find the band edges. Any check in GPAW calls Libxc through a wrapper of our own for LAK and HLE17, and makes some of its PAW files afresh.", "caveats": ["Our PAW files hold the 4f electrons of Tb in the core, as those of a trivalent ion, so its 4f moments and levels are left out unless a method treats that shell by name."]}, "structure": {"cell": {"a": 4.207, "c": 23.691}, "sites": [["Rb", "3a", 0, 0, 0], ["Tb", "3b", 0, 0, 0.5], ["Se", "6c", 0, 0, 0.2327]], "relaxed_in": "r²SCAN+rVV10", "starting_structure": "a measured one from the Crystallography Open Database"}, "values": {"band_gap_in_mTASK_in_eV": 3.56, "excess_of_the_least_direct_gap_over_the_band_gap_in_mTASK_in_eV": 0.76}, "notes_on_the_results": {"notes": ["Band gap in mTASK, by VASP, on the structure that r²SCAN+rVV10 gave: 3.56 eV, indirect, from Γ to the zone-boundary point k = (0, 0.5, 1). The least direct gap is 4.32 eV, at the zone-boundary point k = (0, 0.5, 1). Here k is in the reciprocal axes of the conventional cell.", "Band gap in r²SCAN+rVV10 itself, by our DFT code in the ground state: 2.21 eV, indirect, from Γ to the zone-boundary point k = (0, 0.5, 1)."]}, "run_times": {"this_calculation": ["VASP, mTASK ground state and band-edge search (4 atoms, 100 k-points): 58 s on 16 vCPUs (Intel Xeon)."]}}